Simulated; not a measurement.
{"series": "Ions by the loss of Cl from AlClₙ(PH3), in the gas", "what_changes": "the number of Cl ligands, n", "about": "These values are gathered from the members' own records, and the series may have further members that aren't given here. A pair of members is compared in the methods that have both. The methods disagree on it if two put it in opposite orders, each by more than any stated margin, and it's otherwise too close to tell if one is within that margin. Signs are counted likewise. A percentage is null where the mean size is within the margin. Agreement between methods doesn't show that they're right.", "quantities": [{"quantity": "the threshold at 0 K of dissociative attachment, with the electron on what is lost, in eV"}, {"quantity": "the threshold at 0 K of dissociative ionisation, in eV", "methods_and_checks": ["A threshold is the least energy that an electron has to bring for the parts at rest, with no barrier or resonance calculated, and a negative one means that the step gives out energy. Single points in PySCF, in a triple-zeta basis with diffuse functions (quadruple zeta for CCSD(T)), on ωB97X-D3(BJ) structures, with a shared spin–orbit shift and, unless the value is vertical, zero-point energy. A member may never have been made. Each ion has the lowest form that any start reached. Other isomers weren't searched for, and may lie lower. The check that follows covers only the members that are marked as within it. On 16 measured thresholds of dissociative ionisation (of halomethanes, three hydrides and three carbonyls), ωB97M-V is off by a mean of 0.25 eV (2.1%), which passes the limit of 3% that was set beforehand, as do its trends."], "members": [{"member": "e⁻ + AlCl(PH3) → Al(PH3)⁺ + Cl + 2 e⁻", "ωB97M-V": 10.32, "PBE0-D3(BJ)": 10.37, "r²SCAN-D4": 10.48, "B2GP-PLYP-D3(BJ)": 10.27, "CCSD(T)": 10.38}, {"member": "e⁻ + AlCl2(PH3) → AlCl(PH3)⁺ + Cl + 2 e⁻", "ωB97M-V": 10.95, "PBE0-D3(BJ)": 10.98, "r²SCAN-D4": 11.07, "B2GP-PLYP-D3(BJ)": 10.89, "CCSD(T)": 11.01}, {"member": "e⁻ + AlCl3(PH3) → AlCl2(PH3)⁺ + Cl + 2 e⁻", "ωB97M-V": 11.47, "PBE0-D3(BJ)": 11.42, "r²SCAN-D4": 11.48, "B2GP-PLYP-D3(BJ)": 11.39, "CCSD(T)": 11.46}], "agreement": {"margin": 0.05, "all methods": {"on_each_member's_sign": {"agree": 3, "disagree": 0}, "on_each_pair's_order": {"agree": 3, "disagree": 0}}, "PBE0-D3(BJ) against ωB97M-V": {"on_each_member's_sign": {"agree": 3, "disagree": 0}, "on_each_pair's_order": {"agree": 3, "disagree": 0}, "mean_difference": 0.01, "mean_absolute_difference_as_percent_of_the_mean_size": 0.4, "mean_absolute_difference_in_changes_between_members_as_percent_of_their_mean_size": 8.7}, "r²SCAN-D4 against ωB97M-V": {"on_each_member's_sign": {"agree": 3, "disagree": 0}, "on_each_pair's_order": {"agree": 3, "disagree": 0}, "mean_difference": 0.0967, "mean_absolute_difference_as_percent_of_the_mean_size": 0.9, "mean_absolute_difference_in_changes_between_members_as_percent_of_their_mean_size": 13.0}, "B2GP-PLYP-D3(BJ) against ωB97M-V": {"on_each_member's_sign": {"agree": 3, "disagree": 0}, "on_each_pair's_order": {"agree": 3, "disagree": 0}, "mean_difference": -0.0633, "mean_absolute_difference_as_percent_of_the_mean_size": 0.6, "mean_absolute_difference_in_changes_between_members_as_percent_of_their_mean_size": 2.6}, "CCSD(T) against ωB97M-V": {"on_each_member's_sign": {"agree": 3, "disagree": 0}, "on_each_pair's_order": {"agree": 3, "disagree": 0}, "mean_difference": 0.0367, "mean_absolute_difference_as_percent_of_the_mean_size": 0.4, "mean_absolute_difference_in_changes_between_members_as_percent_of_their_mean_size": 6.1}}}, {"quantity": "the threshold at 0 K of dissociative attachment, with the electron on what remains, in eV"}]}